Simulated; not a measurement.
{"formula": "Cs2LiAgF4", "space_group": "I-4", "property": "relaxed structure and formation energy", "method": {"name": "r²SCAN", "program": "dft", "known_error": "On oxides and halides in our tests, it missed measured formation enthalpies by 0.07 eV per atom and volumes by 1% on average. Its competing phases and elements may have used any of our builds. Put on one zero, their energies agreed within 0.13 meV per atom in nine of ten, but about one magnetic run in fifty ended in another state."}, "notes": ["A learned potential took the relaxation's first steps, and DFT finished it. No distortion of lower symmetry was looked for, except any that an order of spins or orbitals brings, so the crystal may be unstable against one.", "The hull is built from a list of measured and predicted phases of these elements, in the same method. Most of those were relaxed by a learned potential and then loosely by DFT, which in a few left the potential's cell as it was.", "In our tests the cohesive energies of 22 transition metals missed by 0.4 eV per atom on average, and a compound carries its elements' errors in proportion.", "A label such as Cs1 counts that element's sites, in the structure's order.", "The formation energy is relative to bcc Cs, bcc Li, fcc Ag and F₂ molecules.", "Our list of phases has no other structure of this formula, so none was compared.", "r²SCAN puts Cu's and Ag's filled d levels too high, so such a compound's gap is typically 1 to 2 eV too narrow, and can close."], "structure": {"cell": {"a": 6.568, "c": 7.189}, "sites": [["Cs", "2a", 0, 0, 0], ["Cs", "2c", 0, 0.5, 0.25], ["Li", "2b", 0, 0, 0.5], ["Ag", "2d", 0, 0.5, 0.75], ["F", "8g", 0.1387, 0.208, 0.6276]], "relaxed_in": "r²SCAN", "before_relaxation": {"source": "a calculated one from the Alexandria database", "space_group": "I-4", "cell": {"a": 6.65, "c": 7.489}, "sites": [["Cs", "2a", 0, 0, 0], ["Cs", "2c", 0, 0.5, 0.25], ["Li", "2b", 0, 0, 0.5], ["Ag", "2d", 0, 0.5, 0.75], ["F", "8g", 0.141, 0.2069, 0.6305]]}}, "values": {"formation_energy_eV_per_atom": -2.458, "energy_above_hull_meV_per_atom": 73, "cohesive_energy_eV_per_atom": 3.62, "band_gap_eV": 3.33, "gap_is_direct": false, "least_direct_gap_eV": 3.37, "density_g_per_cm3": 4.89, "volume_Å3_per_atom": 19.39, "magnetic_order": "none", "dimensions_of_bonding": 3, "is_polar": false, "nearest_neighbours_Å": {"Li–F": 1.88, "Ag–F": 2.3, "Cs–F": 2.88}, "neighbours": {"Cs1": "8 F (4 at 3.14 and 4 at 3.19 Å) [distorted CsF₈ triangular dodecahedron]", "Cs2": "8 F (4 at 2.88 and 4 at 3.45 Å)", "Li": "4 F at 1.88 Å [LiF₄ tetrahedron, angles 104 to 122°]", "Ag": "4 F at 2.30 Å [AgF₄, with angles of 98 and 135°]", "F": "1 Li at 1.88 Å, 1 Ag at 2.30 Å and 4 Cs at 2.88 to 3.45 Å"}, "shortest_distances_of_other_pairs_Å": {"Cs–Li": 3.59, "Cs–Ag": 3.59, "Cs–Cs": 3.74, "Li–Ag": 3.74}, "lowest_mixture_of_other_formulas": [{"formula": "CsLiF2", "space_group": "C2/c", "share_of_atoms": 0.5, "formation_energy_eV_per_atom": -3.019, "structure_is_from": "the Materials Project"}, {"formula": "Cs2AgF4", "space_group": "Cmce", "share_of_atoms": 0.292, "formation_energy_eV_per_atom": -2.323, "structure_is_from": "the Materials Project"}, {"formula": "Ag2F", "space_group": "P-3m1", "share_of_atoms": 0.125, "formation_energy_eV_per_atom": -0.847, "structure_is_from": "the Materials Project"}, {"formula": "CsF", "space_group": "Fm-3m", "share_of_atoms": 0.083, "formation_energy_eV_per_atom": -2.856, "structure_is_from": "the Materials Project"}], "energy_above_that_mixture_meV_per_atom": 73}, "notes_on_the_results": {"notes": ["Through its 4 F, Li shares corners with 4 Ag. Through its 4 F, Ag shares corners with 4 Li. That count leaves out Cs.", "No moments survive from a start with parallel spins.", "The band gap is indirect, from the zone-boundary point k = (0, 0, 1) to Γ. The least direct gap lies at Γ. Here k is in the reciprocal axes of the conventional cell."]}, "run_times": {"relaxation_and_ground_state": ["The learned potential PET-MAD, first guess at the structure, which DFT may not use (8 atoms): 11 s on 4 vCPUs (AMD EPYC).", "r²SCAN single point, 2 runs (8 atoms): 11 s (4×4×4 k-mesh, spin-polarised) and 13 s (256 k-points) on 4 vCPUs (Intel Xeon).", "r²SCAN relaxation (8 atoms, 4×4×4 k-mesh, 3 steps): 13 s on 4 vCPUs (Intel Xeon).", "r²SCAN single point with band energies, 2 runs (8 atoms, 4×4×4 k-mesh): 9 s (bands at 16 k-points) and 22 s (bands at 75 k-points) on 4 vCPUs (Intel Xeon).", "Together these used 5.3 vCPU-minutes."]}}